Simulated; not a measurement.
{"formula": "C12H8O4Pb", "space_group": "C2/c", "property": "electric field gradients and quadrupole couplings", "method": {"name": "r²SCAN+rVV10", "program": "dft", "known_error": "In our tests on 74 crystals, 83 quadrupole couplings of various elements lay typically 10% from the measured ones, and within 25% four times in five, though small ones can be far off."}, "notes": ["The gradients are for atoms at rest. Vzz is the tensor's principal value of largest size. A coupling is the size of eQVzz/h, for the isotope's tabulated quadrupole moment Q (Stone, IAEA, INDC(NDS)-0833, 2021). A site's number counts its element's sites in the structure's order.", "Spin–orbit coupling is left out, which can move the gradients at and beside Pb. In our tests it moved some heavy elements' by next to nothing, and Bi's in Bi₂Se₃ by over half.", "We haven't compared a gradient at Pb with measurement, so the known error doesn't cover it.", "Our tests had no ²H. Where water or a CH₃, NH₃ or NH₄ group turns, a measured coupling is an average, and can be far smaller.", "The remaining notes are on the crystal's structure and ground state.", "The gap in r²SCAN+rVV10 is typically 20 to 30% too narrow, by our tests."], "caution": "Some of these results are doubtful; see the notes after them.", "values": {"sites": {"Pb": {"Vzz_1e21_V_per_m2": -24.1, "asymmetry": 0.81}, "H1": {"Vzz_1e21_V_per_m2": 2.8, "asymmetry": 0.06, "isotope": "2H", "quadrupole_coupling_size_MHz": 0.194, "highest_NQR_line_MHz": 0.148}, "H2": {"Vzz_1e21_V_per_m2": 2.78, "asymmetry": 0.06, "isotope": "2H", "quadrupole_coupling_size_MHz": 0.192, "highest_NQR_line_MHz": 0.147}, "H3": {"Vzz_1e21_V_per_m2": 2.78, "asymmetry": 0.04, "isotope": "2H", "quadrupole_coupling_size_MHz": 0.192, "highest_NQR_line_MHz": 0.146}, "H4": {"Vzz_1e21_V_per_m2": 2.83, "asymmetry": 0.06, "isotope": "2H", "quadrupole_coupling_size_MHz": 0.196, "highest_NQR_line_MHz": 0.15}, "C1": {"Vzz_1e21_V_per_m2": 3.73, "asymmetry": 0.45}, "C2": {"Vzz_1e21_V_per_m2": 2.13, "asymmetry": 0.73}, "C3": {"Vzz_1e21_V_per_m2": 4.11, "asymmetry": 0.28}, "C4": {"Vzz_1e21_V_per_m2": 3.24, "asymmetry": 0.1}, "C5": {"Vzz_1e21_V_per_m2": 2.89, "asymmetry": 0.25}, "C6": {"Vzz_1e21_V_per_m2": 3.17, "asymmetry": 0.17}, "O1": {"Vzz_1e21_V_per_m2": -9.87, "asymmetry": 0.97, "Vzz_axis": "at 86° to its shortest bond (to C)", "isotope": "17O", "quadrupole_coupling_size_MHz": 6.11, "highest_NQR_line_MHz": 1.62}, "O2": {"Vzz_1e21_V_per_m2": -10.3, "asymmetry": 0.8, "Vzz_axis": "at 83° to its shortest bond (to C)", "isotope": "17O", "quadrupole_coupling_size_MHz": 6.36, "highest_NQR_line_MHz": 1.74}}}, "structure": {"cell": {"a": 24.713, "b": 5.39, "c": 7.761, "beta": 96.48}, "sites": [["Pb", "4e", 0, 0.1592, 0.25], ["H", "8f", 0.0949, 0.4368, 0.5232], ["H", "8f", 0.1569, 0.1161, 0.5511], ["H", "8f", 0.1719, 0.2715, 0.8157], ["H", "8f", 0.2359, 0.1456, 0.1485], ["C", "8f", 0.0728, 0.2252, 0.8729], ["C", "8f", 0.11, 0.4265, 0.9375], ["C", "8f", 0.1612, 0.4261, 0.8947], ["C", "8f", 0.1975, 0.1758, 0.529], ["C", "8f", 0.205, 0.4026, 0.4465], ["C", "8f", 0.2419, 0.0284, 0.5831], ["O", "8f", 0.0263, 0.2088, 0.9299], ["O", "8f", 0.0863, 0.0722, 0.7619]], "relaxed_in": "r²SCAN+rVV10", "starting_structure": "a measured one from the Crystallography Open Database"}, "ground_state": {"method": "r²SCAN+rVV10", "program": "dft", "energy_above_hull_meV_per_atom": 183, "magnetic_order": "none"}, "notes_on_the_results": {"notes": ["By Löwdin's projections, O1's p orbital along the axis of Vzz holds 1.77 electrons, and the two across it 1.53 each on average; O2's p orbital along the axis of Vzz holds 1.77 electrons, and the two across it 1.52 each on average. These counts move charge from anions to cations, so they compare only between sites with like neighbours, and to about 0.03 electron. In our tests such counts followed large changes of a gradient, but not always those of about 10%.", "Where the asymmetry is near 1, Vzz's sign and axis say little."]}, "run_times": {"this_property": ["r²SCAN+rVV10 single point with electric field gradients (50 atoms, 80 k-points): 15 s on 16 vCPUs (AMD EPYC).", "r²SCAN+rVV10 single point (50 atoms, 80 k-points): 24 s on 16 vCPUs (AMD EPYC).", "Together these used 10 vCPU-minutes."]}}